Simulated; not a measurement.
{"subject": "MgZnO₂ with Mo on 3.12% of the Mg sites (6.6×10²⁰ cm⁻³)", "series": ["Dopants on 3.12% of the Mg sites of MgZnO₂ (6.6×10²⁰ cm⁻³)", "Mo on Mg in MgZnO₂"], "host": {"name": "MgZnO₂", "space_group": "Pmc2_1", "conventional_vectors_ang": {"a": [-3.265, 0.0, 0.0], "b": [0.0, 5.614, 0.0], "c": [0.0, 0.0, -5.153]}, "about": "Its lattice was relaxed beforehand in our DFT code, with r²SCAN. It's an ordered model of an alloy whose real crystals are usually disordered.", "conduction_edge_at": "Γ", "valence_edge_at": "Γ"}, "cell": {"about": "One neutral dopant in a periodic cell with the undoped lattice, so the dopants form an ordered array, all of them substitutional, with no pairs, clusters or compensating defects. It doesn't show whether so much can be dissolved, or how much of it would be active in a real sample. In particular, one neutral dopant can't form a negative DX centre by taking another's electron.", "formula": "Mg31Zn32O64Mo", "nearest_dopants_apart_ang": 12.2, "vectors_ang": [[6.529, 0.0, 10.305], [6.529, 0.0, -10.305], [6.529, 11.228, 0.0]]}, "structure": {"method": "r²SCAN in VASP 6.6.1 (our patched build), on a k-mesh of 3×3×3, through Γ, with our own optimiser. PBEsol first relaxed 7 starts with no symmetry in a cell of 64 atoms: the dopant on its site, with its neighbours moved out or in, with a bond broken in either of two ways, and shaken. r²SCAN then relaxed the lowest few there, each with the symmetry that it nearly had, and the best once more with no symmetry and a bond stretched. That search was repeated in a cell of 32 atoms, where free electrons cost more, and its best form, if new, was tried too. The lowest, and up to five others that might be lower at this concentration, were then relaxed in this cell. A form with less symmetry is taken only if it's lower by about 0.03 eV. In r²SCAN, a dopant whose valence differs from the replaced atom's began with a moment, and unless one is given lost it, or was lower without it. A hybrid's own relaxation, which wasn't run, might trap a carrier that this leaves free.", "known_error": "The search can miss a lower form for a dopant with two or more spare electrons. ", "site": "Mg site, beside 4 O", "point_group": "1", "keeps_the_site's_symmetry": false, "dopant's_move_ang": 0.39, "bonds_ang": ["O 1.993", "O 2.050", "O 2.069", "O 2.093"], "moment_bohr_magnetons": 3.0, "the_replaced_atom's_bonds_ang": ["O 1.957", "O 1.957", "O 1.967", "O 1.973"], "atoms_near_the_dopant_ang": ["Mo 0.000 0.000 0.000", "O -1.738 0.938 0.264", "O 0.275 -2.013 0.276", "O 1.913 0.748 0.250", "O 0.096 -0.084 -2.090", "O 0.103 -0.101 2.567", "Zn -1.645 0.895 2.326", "Zn 1.886 0.841 2.270", "Mg 0.181 -2.072 2.264", "Zn -1.527 2.826 -0.374", "Zn 1.807 2.690 -0.334", "Mg -3.244 -0.114 -0.397", "Zn -1.479 -2.908 -0.326", "Zn -1.522 0.843 -2.890", "Mg 0.161 -1.966 -2.835", "Zn 1.769 0.815 -2.857", "Mg 3.498 -0.158 -0.396", "Zn 1.901 -2.958 -0.360", "O 0.160 3.621 0.266", "O -3.106 -1.953 0.265", "O -1.496 2.729 -2.337", "O -3.156 -0.130 -2.352", "O 1.778 2.700 -2.310", "O -1.470 -2.892 -2.301", "O 3.491 -1.993 0.265", "O 1.804 -2.897 -2.331", "O 3.424 -0.149 -2.358"], "other_forms": [{"energy_over_it_eV": 0.24, "site": "Mg site, beside 4 O", "point_group": "m", "keeps_the_site's_symmetry": true, "dopant's_move_ang": 0.31, "bonds_ang": ["O 2.045", "O 2.045", "O 2.056", "O 2.252"], "moment_bohr_magnetons": 3.54}], "notes": ["Another site or form lies close, and the other methods might prefer it."]}, "lattice_strain": {"method": "r²SCAN in VASP 6.6.1 (our patched build): the doped cell's stress, less the undoped cell's and corrected for the plane waves' cutoff and the forces left on its atoms, over the host's stiffness. This is the strain that would free the cell, to first order, averaged over the dopant's orientations. It includes the free carriers' own effect. The bands below are at the undoped lattice, and the gap's further change is the undoped host's under this strain, in r²SCAN.", "known_error": "Against measured lattices, for 17 dopants in Si, Ge, diamond, GaAs, GaSb and two oxides, the median error in the strain over the dopants' density was 0.25 Å³, or 9%, with every sign right, which passed our check. In those oxides, Nb's in SrTiO₃ was 1% too large, and Sn's in In₂O₃ 37% too small. It has no layered host.", "mean_linear_strain_percent": 0.17, "by_axis_percent": {"along a": 0.649, "along b": 0.198, "along c": -0.338}, "linear_strain_over_the_dopants'_density_ang3": 2.56, "gap's_further_change_eV": -0.001}, "bands": {"method": "Each method is a self-consistent run in VASP 6.6.1 (our patched build) on the structure above, with a Gaussian smearing of 0.08 eV and no spin–orbit coupling. Our own script unfolds its orbitals by projecting them on the host's Bloch states. A doped cell's band edge is where most of the weight of the host's edge state has gone, so the dopant's own states may lie in the gap beyond it. Where the dopant splits degenerate states, an edge or valley is the mean of those that fold onto one k-point of the cell. Changes are from the same cell with no dopant, and an edge's own shift is against the mean potential at the cores of the host's atoms beyond the dopant's neighbours. A share on an atom is that of the weight within all the atoms' spheres. Carriers count as free where over half of their orbital (or 35%, if that gives a whole number of them) lies on the host's few states nearest the edge, or nearly all on its nearest dozen, and the edge itself holds some. Two filled orbitals that share one such state evenly count as one. The plane waves reach 430 eV, with the PAW files Mg_GW, Mo_sv, O_GW and Zn_GW. The undoped host's Fermi surface for that many carriers comes from fine k-meshes of its primitive cell, in the same method, at 0 K, and gives the rigid bands' values. The unfolded band's shift and slope at one pair of k-points then give the values with the dopant, and those with the same carriers in a uniform background in its place. Those points lie away from the array's Bragg planes, on HSE06's surface for the nearest of 0.5, 1, 2 or 3 carriers in the cell. An ordered array also slows an orbital just by mixing in the host's states that it folds nearby, as a random alloy wouldn't. So the slope is divided by that which the same mixture of up to 14 of the nearest would have in the rigid bands. The Fermi level and the edges keep the array's repulsion between those states, except among nearly level ones, whose mean is taken. The optical mass is ne²/ε₀ωp², with ωp unscreened, so a measured plasma edge lies lower by about √ε∞. It has no enhancement by phonons. None of these functionals has the carriers' dynamical screening, which narrows a real doped crystal's gap, and only the hybrid has part of their exchange. The absorption edge is the lowest vertical transition that the carriers don't block, whether or not it's allowed, with no excitons or band tails. The band that holds no carriers is taken to shift as its edge does. The array folds host states near the conduction edge onto each other, and the dopant's self-consistent potential mixes them. The scattering potential is the root-mean-square matrix element between those that first become nearly level, about 0.78 eV from the edge and 0.56 Å⁻¹ apart, times the cell's volume. Where a second band is nearly level at the same wavevector, the mean includes the element with it too, which may be zero by symmetry. In the Born approximation the rate of scattering between them goes as its square. It isn't a mobility, and says nothing of scattering between other states. It's left out where the dopant mixes them strongly with further levels. Levels are from the doped cell's valence edge, and their ranges are over the k-points that were run. The dopant's own are the states with over a quarter of their weight on it, within the energies that were looked at.", "known_error": "The masses missed our check against measured plasma energies: for 10 pairs of host and dopant, HSE06's median error was 32%, and the meta-GGAs' 19 to 34%. In HSE06, Mo in In₂O₃ got no mass, and counts as a miss. P in Ge was within 1%, Sn in In₂O₃ about 10% too light, C in GaAs 45% too heavy, and Nb in SrTiO₃ 65% too light. Two labs' masses for Al in ZnO themselves differ by a factor of 1.8. The rise of the absorption edge, or of the Fermi level over the valence edge, missed our check: for 10 donors in oxides and GaN, HSE06's was always above the measured one, by a median of 0.24 eV, or 82%, and the meta-GGAs' by 0.23 to 0.29 eV. It had the right order in 39 of the 41 pairs of one lab's samples that differ by over 0.05 eV. The gap's narrowing by carriers missed our check: for Si in β-Ga₂O₃ and Zn in GaAs, HSE06 gave only about 12% of that inferred from measurements, and the meta-GGAs about 5%. Which of a dopant's carriers are bound, and its own levels, weren't checked against measurements, and one dopant in a cell can't be a mixture of charge states. Mo on 6.25% of In₂O₃'s In sites has no free electrons here in HSE06, though measured Mo-doped films have 2 to 5×10²⁰ cm⁻³. In our tests on F in ZnO and Al in Si, a cutoff of 620 eV with finer grids moved the meta-GGAs' change of gap, Fermi level and mass by at most 1%. For Al in 54 atoms of Si, a finer k-mesh moved HSE06's by 3%, 1% and under 1%. The array's shape matters. For 147 dopants in two shapes of cell, scaled to one concentration, r²SCAN's change of gap differed by a median of 0.012 eV (28% of it), and for one in ten by over 0.04 eV, or more than its own size. Between two shapes of cell, for 120 donors and acceptors in r²SCAN, the dopant's effect on the Fermi level differed by a median of 0.006 eV (2% of its depth), and for one in ten by over 0.04 eV (9%). Its effect on the mass differed by under 4% of the mass for nine in ten. ", "r²SCAN, a meta-GGA": {"k_mesh": "3×3×3, through Γ", "spin": "It was started with a moment, and the array's moments are all parallel. An edge's level is the two spins' mean.", "outcome": "Each dopant gives 1 free electron to the host's conduction band, or 6.6×10²⁰ cm⁻³.", "moment_bohr_magnetons": {"cell": 3.0, "in_the_dopant's_sphere": 2.34, "in_its_neighbours'": 0.23}, "undoped_gap_eV": 2.659, "gap_change_eV": -0.087, "conduction_edge": {"shift_eV": -0.101, "weight_kept_percent": 64, "on_the_dopant_percent": 18.0, "split_in_the_majority_spin_between": [{"shift_eV": -0.166, "weight_percent": 64}, {"shift_eV": 0.127, "weight_percent": 35}], "minority_spin_over_majority_eV": 0.131}, "valence_edge": {"shift_eV": -0.014, "weight_kept_percent": 91, "on_the_dopant_percent": 0.1, "split_in_the_majority_spin_between": [{"shift_eV": -0.062, "weight_percent": 31}, {"shift_eV": 0.017, "weight_percent": 57}], "minority_spin_over_majority_eV": 0.005}, "free_electrons": {"with_the_dopant": {"fermi_level_above_the_conduction_edge_eV": 0.803, "fermi_level_above_the_valence_edge_eV": 3.375, "absorption_edge's_rise_eV": 0.719, "optical_mass_in_electron_masses": 0.46, "unscreened_plasma_energy_eV": 1.41}, "undoped_in_a_uniform_background": {"gap_change_eV": -0.014, "fermi_level_above_the_conduction_edge_eV": 0.754, "absorption_edge's_rise_eV": 0.745, "optical_mass_in_electron_masses": 0.438, "unscreened_plasma_energy_eV": 1.44}, "undoped_with_rigid_bands": {"fermi_level_above_the_conduction_edge_eV": 0.752, "absorption_edge's_rise_eV": 0.757, "optical_mass_in_electron_masses": 0.438, "optical_mass_by_axis": {"along a": 0.429, "along b": 0.448, "along c": 0.439}, "unscreened_plasma_energy_eV": 1.44, "states_at_the_fermi_level_per_eV_cm3": 1.6e+21}, "rigid_bands'_change_with_spin_orbit_coupling": {"fermi_level's_depth_eV": 0.0, "optical_mass_percent": 0}}, "band_at_the_fermi_surface": {"slope_over_the_undoped_band's": 0.95, "with_only_the_seven_nearest_put_down_to_the_array": 0.95, "with_the_array's_own_slowing": 0.95, "weight_kept_percent": 94, "on_the_dopant_percent": 4.8, "mostly_in_its_shell": "d", "on_the_replaced_atom_when_undoped_percent": 0.3}, "scattering_potential_for_electrons_eV_ang3": 68.0, "impurity_bands_in_the_gap": [{"spin": "majority", "mean_eV": 1.67, "range_eV": [1.56, 1.79], "filled_percent": 100, "on_the_dopant_percent": 76, "on_its_neighbours_percent": 16, "can_hold_electrons": 2}], "dopant's_own_levels": [{"shell": "d", "lies": "in the gap", "spin": "majority", "mean_eV": 1.67, "range_eV": [1.56, 1.79], "filled_percent": 100, "on_the_dopant_percent": 76}, {"shell": "d", "lies": "in the conduction band", "spin": "majority", "mean_eV": 2.65, "range_eV": [2.51, 2.8], "filled_percent": 100, "on_the_dopant_percent": 67}, {"shell": "d", "lies": "in the conduction band", "spin": "majority", "mean_eV": 3.91, "range_eV": [3.82, 4.0], "filled_percent": 0, "on_the_dopant_percent": 60}, {"shell": "d", "lies": "in the conduction band", "spin": "majority", "mean_eV": 4.55, "range_eV": [4.39, 4.82], "filled_percent": 0, "on_the_dopant_percent": 46}, {"shell": "d", "lies": "in the conduction band", "spin": "minority", "mean_eV": 4.76, "range_eV": [4.34, 5.8], "filled_percent": 0, "on_the_dopant_percent": 59}], "energies_looked_at_eV": [-1.2, 6.1]}, "TASK, a meta-GGA made for band gaps": {"k_mesh": "3×3×3, through Γ", "spin": "It was started with a moment, and the array's moments are all parallel. An edge's level is the two spins' mean.", "outcome": "States that aren't host-like lie at the Fermi level and pin it, so each dopant gives about 0.57 free electrons to the host's conduction band, or 3.8×10²⁰ cm⁻³. That is our estimate of what the band holds once it has one Fermi level with those states, whose own levels are held fixed. The run's coarse k-mesh counts 0.66. It's more sensitive still to the dopant's bonds, which are r²SCAN's in every method. ", "moment_bohr_magnetons": {"cell": 3.45, "in_the_dopant's_sphere": 2.69, "in_its_neighbours'": 0.11}, "undoped_gap_eV": 3.782, "gap_change_eV": -0.009, "conduction_edge": {"shift_eV": -0.028, "weight_kept_percent": 82, "on_the_dopant_percent": 10.0, "split_in_the_majority_spin_between": [{"shift_eV": -0.523, "weight_percent": 16}, {"shift_eV": -0.029, "weight_percent": 81}], "minority_spin_over_majority_eV": 0.002}, "valence_edge": {"shift_eV": -0.019, "weight_kept_percent": 94, "on_the_dopant_percent": 0.1, "split_in_the_majority_spin_between": [{"shift_eV": -0.054, "weight_percent": 37}, {"shift_eV": -0.001, "weight_percent": 56}], "minority_spin_over_majority_eV": 0.009}, "free_electrons": {"with_the_dopant": {"fermi_level_above_the_conduction_edge_eV": 0.454, "fermi_level_above_the_valence_edge_eV": 4.227, "absorption_edge's_rise_eV": 0.443, "optical_mass_in_electron_masses": 0.491, "unscreened_plasma_energy_eV": 1.03}, "undoped_with_rigid_bands": {"fermi_level_above_the_conduction_edge_eV": 0.491, "absorption_edge's_rise_eV": 0.493, "optical_mass_in_electron_masses": 0.427, "optical_mass_by_axis": {"along a": 0.414, "along b": 0.44, "along c": 0.427}, "unscreened_plasma_energy_eV": 1.1, "states_at_the_fermi_level_per_eV_cm3": 1.3e+21}}, "conduction_band_at_the_level_that_0.5_electrons_for_each_dopant_would_reach": {"slope_over_the_undoped_band's": 0.88, "with_only_the_seven_nearest_put_down_to_the_array": 0.88, "with_the_array's_own_slowing": 0.88, "weight_kept_percent": 81, "on_the_dopant_percent": 12.0, "mostly_in_its_shell": "d", "on_the_replaced_atom_when_undoped_percent": 0.3}, "scattering_potential_for_electrons_eV_ang3": 60.0, "impurity_bands_in_the_gap": [{"spin": "majority", "mean_eV": 2.17, "range_eV": [2.17, 2.18], "filled_percent": 100, "on_the_dopant_percent": 78, "on_its_neighbours_percent": 15, "can_hold_electrons": 1}, {"spin": "majority", "mean_eV": 2.49, "range_eV": [2.49, 2.49], "filled_percent": 100, "on_the_dopant_percent": 77, "on_its_neighbours_percent": 16, "can_hold_electrons": 1}, {"spin": "majority", "mean_eV": 3.31, "range_eV": [3.28, 3.32], "filled_percent": 100, "on_the_dopant_percent": 69, "on_its_neighbours_percent": 21, "can_hold_electrons": 1}], "dopant's_own_levels": [{"shell": "d", "lies": "in the gap", "spin": "majority", "mean_eV": 2.17, "range_eV": [2.17, 2.18], "filled_percent": 100, "on_the_dopant_percent": 78}, {"shell": "d", "lies": "in the gap", "spin": "majority", "mean_eV": 2.49, "range_eV": [2.49, 2.49], "filled_percent": 100, "on_the_dopant_percent": 77}, {"shell": "d", "lies": "in the gap", "spin": "majority", "mean_eV": 3.31, "range_eV": [3.28, 3.32], "filled_percent": 100, "on_the_dopant_percent": 69}, {"shell": "d", "lies": "in the conduction band", "spin": "majority", "mean_eV": 4.23, "range_eV": [4.22, 4.24], "filled_percent": 34, "on_the_dopant_percent": 69}, {"shell": "d", "lies": "in the conduction band", "spin": "majority", "mean_eV": 5.19, "range_eV": [5.04, 5.31], "filled_percent": 0, "on_the_dopant_percent": 47}, {"shell": "d", "lies": "in the conduction band", "spin": "minority", "mean_eV": 6.03, "range_eV": [5.89, 6.2], "filled_percent": 0, "on_the_dopant_percent": 71}, {"shell": "d", "lies": "in the conduction band", "spin": "minority", "mean_eV": 6.78, "range_eV": [6.48, 7.31], "filled_percent": 0, "on_the_dopant_percent": 41}], "energies_looked_at_eV": [-1.2, 7.3], "notes": ["The mass with the dopant is rough, and may change much with the cell, since the band keeps only 64% of its weight at the sampled k-points."]}, "LAK, a meta-GGA made for gaps and bonding": {"k_mesh": "3×3×3, through Γ", "spin": "It was started with a moment, and the array's moments are all parallel. An edge's level is the two spins' mean.", "outcome": "Each dopant gives 1 free electron to the host's conduction band, or 6.6×10²⁰ cm⁻³.", "moment_bohr_magnetons": {"cell": 3.0, "in_the_dopant's_sphere": 2.37, "in_its_neighbours'": 0.25}, "undoped_gap_eV": 2.854, "gap_change_eV": 0.012, "conduction_edge": {"shift_eV": -0.002, "weight_kept_percent": 78, "on_the_dopant_percent": 12.0, "split_in_the_majority_spin_between": [{"shift_eV": -0.337, "weight_percent": 20}, {"shift_eV": 0.02, "weight_percent": 78}], "minority_spin_over_majority_eV": -0.044}, "valence_edge": {"shift_eV": -0.014, "weight_kept_percent": 91, "on_the_dopant_percent": 0.1, "split_in_the_majority_spin_between": [{"shift_eV": -0.059, "weight_percent": 32}, {"shift_eV": 0.019, "weight_percent": 55}], "minority_spin_over_majority_eV": 0.005}, "free_electrons": {"with_the_dopant": {"fermi_level_above_the_conduction_edge_eV": 0.698, "fermi_level_above_the_valence_edge_eV": 3.564, "absorption_edge's_rise_eV": 0.711, "optical_mass_in_electron_masses": 0.459, "unscreened_plasma_energy_eV": 1.41}, "undoped_in_a_uniform_background": {"gap_change_eV": -0.004, "fermi_level_above_the_conduction_edge_eV": 0.741, "absorption_edge's_rise_eV": 0.74, "optical_mass_in_electron_masses": 0.44, "unscreened_plasma_energy_eV": 1.44}, "undoped_with_rigid_bands": {"fermi_level_above_the_conduction_edge_eV": 0.74, "absorption_edge's_rise_eV": 0.744, "optical_mass_in_electron_masses": 0.44, "optical_mass_by_axis": {"along a": 0.431, "along b": 0.449, "along c": 0.441}, "unscreened_plasma_energy_eV": 1.44, "states_at_the_fermi_level_per_eV_cm3": 1.6e+21}}, "band_at_the_fermi_surface": {"slope_over_the_undoped_band's": 0.96, "with_only_the_seven_nearest_put_down_to_the_array": 0.96, "with_the_array's_own_slowing": 0.95, "weight_kept_percent": 95, "on_the_dopant_percent": 4.1, "mostly_in_its_shell": "d", "on_the_replaced_atom_when_undoped_percent": 0.3}, "scattering_potential_for_electrons_eV_ang3": 68.0, "impurity_bands_in_the_gap": [{"spin": "majority", "mean_eV": 1.54, "range_eV": [1.43, 1.66], "filled_percent": 100, "on_the_dopant_percent": 75, "on_its_neighbours_percent": 17, "can_hold_electrons": 2}, {"spin": "majority", "mean_eV": 2.57, "range_eV": [2.53, 2.57], "filled_percent": 100, "on_the_dopant_percent": 69, "on_its_neighbours_percent": 22, "can_hold_electrons": 1}], "dopant's_own_levels": [{"shell": "d", "lies": "in the gap", "spin": "majority", "mean_eV": 1.54, "range_eV": [1.43, 1.66], "filled_percent": 100, "on_the_dopant_percent": 75}, {"shell": "d", "lies": "in the gap", "spin": "majority", "mean_eV": 2.57, "range_eV": [2.53, 2.57], "filled_percent": 100, "on_the_dopant_percent": 69}, {"shell": "d", "lies": "in the conduction band", "spin": "majority", "mean_eV": 4.03, "range_eV": [3.99, 4.1], "filled_percent": 0, "on_the_dopant_percent": 62}, {"shell": "d", "lies": "in the conduction band", "spin": "majority", "mean_eV": 4.71, "range_eV": [4.55, 5.0], "filled_percent": 0, "on_the_dopant_percent": 49}, {"shell": "d", "lies": "in the conduction band", "spin": "minority", "mean_eV": 4.94, "range_eV": [4.46, 6.0], "filled_percent": 0, "on_the_dopant_percent": 59}], "energies_looked_at_eV": [-1.2, 6.4]}, "no_result": {"HSE06": "It wasn't run in this cell."}, "agreement": "The methods disagree on the number of free carriers. At the undoped lattice the gap narrows in r²SCAN, and changes by no more than 0.01 eV in TASK, and widens in LAK. Against the rigid bands', the optical mass changes by no more than 8% in r²SCAN and LAK, and rises in TASK. That difference may be due to the correction for the array, rather than to the functionals."}, "run_times": ["PBEsol relaxation of a doped cell in VASP, 14 runs (32 to 64 atoms): 109 to 1,630 s each on 8 vCPUs (AMD EPYC, Intel Xeon).", "r²SCAN relaxation of a doped cell in VASP, 15 runs (32 to 128 atoms): 1,218 to 14,833 s each on 32 vCPUs (AMD EPYC, Intel Xeon).", "r²SCAN bands of the doped cell in VASP (128 atoms): 4,230 s on 32 vCPUs (Intel Xeon).", "r²SCAN bands of the undoped cell in VASP (128 atoms): 1,549 s on 32 vCPUs (Intel Xeon).", "r²SCAN bands of the undoped cell with carriers in a uniform background in VASP (128 atoms): 1,183 s on 32 vCPUs (AMD EPYC).", "TASK bands of the doped cell in VASP (128 atoms): 6,411 s on 32 vCPUs (Intel Xeon).", "TASK bands of the undoped cell in VASP (128 atoms): 1,846 s on 32 vCPUs (Intel Xeon).", "LAK bands of the doped cell in VASP (128 atoms): 4,107 s on 32 vCPUs (Intel Xeon).", "LAK bands of the undoped cell in VASP (128 atoms): 1,264 s on 32 vCPUs (AMD EPYC).", "LAK bands of the undoped cell with carriers in a uniform background in VASP (128 atoms): 1,695 s on 32 vCPUs (Intel Xeon).", "r²SCAN stress of the doped cell in VASP (128 atoms): 8,694 s on 32 vCPUs (AMD EPYC).", "r²SCAN stress of the undoped cell in VASP (128 atoms): 3,729 s on 32 vCPUs (AMD EPYC)."]}